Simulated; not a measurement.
{"formula": "NbCl4", "space_group": "C2/m", "property": "electric field gradients and quadrupole couplings", "method": {"name": "r²SCAN+rVV10", "program": "dft", "known_error": "In our tests on 74 crystals, 83 quadrupole couplings of various elements lay typically 10% from the measured ones, and within 25% four times in five, though small ones can be far off."}, "notes": ["The gradients are for atoms at rest. Vzz is the tensor's principal value of largest size. A coupling is the size of eQVzz/h, for the isotope's tabulated quadrupole moment Q (Stone, IAEA, INDC(NDS)-0833, 2021). A site's number counts its element's sites in the structure's order.", "The remaining notes are on the crystal's structure and ground state.", "The gap of a halide in r²SCAN+rVV10 is typically 25 to 35% too narrow, by our tests."], "values": {"sites": {"Nb": {"Vzz_1e21_V_per_m2": -2.98, "asymmetry": 0.65, "isotope": "93Nb", "quadrupole_coupling_size_MHz": 23.1, "highest_NQR_line_MHz": 3.71}, "Cl1": {"Vzz_1e21_V_per_m2": -8.43, "asymmetry": 0.2, "Vzz_axis": "at 90° to its shortest bond (to Nb)", "isotope": "35Cl", "quadrupole_coupling_size_MHz": 16.7, "highest_NQR_line_MHz": 8.38}, "Cl2": {"Vzz_1e21_V_per_m2": -11.0, "asymmetry": 0.57, "Vzz_axis": "at 90° to its shortest bond (to Nb)", "isotope": "35Cl", "quadrupole_coupling_size_MHz": 21.8, "highest_NQR_line_MHz": 11.5}, "Cl3": {"Vzz_1e21_V_per_m2": 4.24, "asymmetry": 0.3, "Vzz_axis": "towards a neighbouring Nb", "isotope": "35Cl", "quadrupole_coupling_size_MHz": 8.38, "highest_NQR_line_MHz": 4.25}}}, "structure": {"cell": {"a": 11.724, "b": 6.801, "c": 8.185, "beta": 131.88}, "sites": [["Nb", "4g", 0, 0.2194, 0], ["Cl", "4i", 0.2175, 0, 0.1807], ["Cl", "4i", 0.3099, 0, 0.8416], ["Cl", "8j", 0.0308, 0.2448, 0.3087]], "relaxed_in": "r²SCAN+rVV10", "starting_structure": "a measured one from the Crystallography Open Database"}, "ground_state": {"method": "r²SCAN+rVV10", "program": "dft", "energy_above_hull_meV_per_atom": 0, "magnetic_order": "none"}, "notes_on_the_results": {"notes": ["By Löwdin's projections, Cl1's p orbital along the axis of Vzz holds 1.82 electrons, and the two across it 1.69 each on average; Cl2's p orbital along the axis of Vzz holds 1.89 electrons, and the two across it 1.73 each on average; Cl3's p orbital along the axis of Vzz holds 1.72 electrons, and the two across it 1.79 each on average. These counts move charge from anions to cations, so they compare only between sites with like neighbours, and to about 0.03 electron. In our tests an imbalance of under 0.2 electron followed the gradient poorly."]}, "run_times": {"this_property": ["r²SCAN+rVV10 single point with electric field gradients (10 atoms, 180 k-points): 9 s on 16 vCPUs (AMD EPYC).", "r²SCAN+rVV10 single point (10 atoms, 180 k-points): 8 s on 16 vCPUs (AMD EPYC).", "Together these used 4.5 vCPU-minutes."]}}